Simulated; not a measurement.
{"material": "P6₃/mmc La(0001) on I4/mcm Mo₅Si₃(110)", "family": "joints between two conductors", "design": {"substrate": "Mo5Si3", "film": "La", "fit": 1}, "method": "One abrupt interface between two stoichiometric slabs in vacuum, at 0 K, with the film strained to the substrate. Indices are on the axes of each space group's standard setting. Each crystal was relaxed beforehand in r²SCAN+rVV10 in VASP. The learned potential PET-MAD ranked its faces and endings, and with D3 chose the arrangement, and but for magnetic metals and some other magnets set the film's thinning and inner displacements and each slab's far face, which DFT holds as they are. r²SCAN+rVV10 in our DFT code (PAW, 480 eV, dipole correction) relaxed up to 6 Å on each side of the interface, and the same atoms of each slab alone, for up to three pairs of endings. The values are those of the pair with the highest work of separation less the cost of its two cuts, which is the potential's less what the bare slabs gain in DFT.", "check_against_measurements": {"summary": "The works were compared with published values for 30 pairs. The 6 pairs of solid elements, whose values rest on estimated surface energies, were 0.27 J/m² off (root mean square), but the 24 of a metal on a carbide, nitride or boride, mostly measured as liquid drops and then raised by 28% (the median by which the solid metals' calculated surface energies exceed their liquids' measured surface tensions), were 1.3 J/m² too high on average, and their differences hardly beat predicting none (1.15 against 1.26 J/m²). The work functions of 41 faces, nearly all of elements, were 0.31 eV off, and 0.11 eV too low on average. Works between other compounds, and the distance, are unchecked. About a fifth of the library was added after this comparison: most of its magnets, ordered alloys and semimetals, every crystal of over 24 atoms, and those with Pr, Nd or a noble gas.", "properties": {"work of separation": {"bar": "missed, with an error in a change of 1.18 J/m², against a bar of 0.45 and 1.44 for predicting no change", "least_change_taken_as_resolved": "1.45 J/m²"}, "contact potential": {"bar": "missed, with an error in a change of 0.41 eV, against a bar of 0.30 and 0.82 for predicting no change", "least_change_taken_as_resolved": "0.45 eV"}}}, "warnings": ["Nothing tests how far the two crystals would react in time, or whether this interface could be grown. Other faces, endings or oxygen contents can give very different values."], "caution": "Some of these results are doubtful; see the notes after them.", "substrate": {"formula": "Mo5Si3", "space_group": "I4/mcm", "lattice_lengths_A": [9.634, 9.634, 4.892], "face": "(110)", "cells_in_the_ending": 1, "outer_planes_before_relaxing": "Mo₂Si, Mo₂ at 1.0 Å, Mo₂Si₂ at 2.4 Å", "on_the_relaxed_bare_face": "each element's outermost atom lies at a depth of 0.0 Å for Si and 0.2 Å for Mo", "bare_work_function_eV": 4.57}, "film": {"formula": "La", "space_group": "P6_3/mmc", "lattice_lengths_A": [3.75, 3.75, 11.956], "face": "(0001)", "cells_in_the_ending": 1, "outer_planes_before_relaxing": "La, La at 3.0 Å", "note": "The lattice lengths are the unstrained crystal's, and the bare levels the strained film's.", "bare_work_function_eV": 3.4}, "fit": "8 cells of La(0001) on 3 of Mo₅Si₃(110), with [1-540] along [1-13], in 100.0 Å² and 128 atoms; the film is strained by +4.9% and −2.2% in the plane and −1.4% along its normal", "values": {"work_of_separation_J_per_m2": 3.07, "shortest_distance_across_A": 2.83, "contact_potential_eV": -1.17}, "standard_errors": {"work_of_separation_J_per_m2": 0.03, "contact_potential_eV": 0.16, "shortest_distance_across_A": 0.01}, "definitions": {"work_of_separation_J_per_m2": "The energy to part the interface into two relaxed slabs, with the film still strained.", "shortest_distance_across_A": "The shortest distance between an atom of the substrate and one of the film.", "contact_potential_eV": "The film's work function less the substrate's, on the bare faces that join.", "standard_errors": "Rough allowances for tied endings, a field in a slab, charge in r²SCAN's bands or a semimetal's gap on the k-mesh. They aren't statistical, and leave out the method's own error."}, "search": ["the learned potential PET-MAD, with D3's dispersion, relaxed 30 placings of 3 pairs of endings, and has a work of separation of 3.02 J/m² for this one", "Mo₅Si₃ ends, before relaxing and in one cell of its face, in Mo₂Si, Mo₂ at 1.0 Å, Mo₂Si₂ at 2.4 Å", "La ends, before relaxing and in one cell of its face, in La, La at 3.0 Å"], "other_endings": ["in the same DFT with Mo₅Si₃ ending in Si₂, Mo₂Si at 1.0 Å, Mo₂ at 2.0 Å, which ranks 0.14 J/m² behind: contact potential −1.49 eV and work of separation 2.91 J/m², with a bare work function of 4.89 eV for Mo₅Si₃ and La–Si nearest across (its joined cell's furthest atom, of La, moved 0.92 Å; less sure, for a rearranged bare slab)", "in the same DFT with Mo₅Si₃ ending in Si, Mo₂Si at 1.0 Å, Mo₂ at 2.0 Å (the cut goes through a plane of Si₂, and leaves it partly filled, with Si), which ranks 0.14 J/m² behind: contact potential −1.49 eV and work of separation 3.01 J/m², with a bare work function of 4.89 eV for Mo₅Si₃ and La–Si nearest across (its joined cell's furthest atom, of La, moved 2.67 Å; less sure, for a rearranged joined cell, a rearranged bare slab and a slab that may have changed form)", "another pair of endings ties with the first, in this ranking or in the potential's alone, so its values could have come first"], "bonding": "shortest distance across 2.83 Å (La–Mo, the film's atom first); contacts within 1.17 times their covalent radii and 0.7 Å of both atoms' shortest: La–Mo 25.0 per nm² at 2.83–3.86 Å, La–Si 8.0 per nm² at 2.93–3.30 Å", "structure": {"cell_A": [[7.338, 6.812, 0.0], [-7.338, 6.812, 0.0], [0.0, 0.0, 38.4]], "symbols": "Si Si Mo Mo Si Mo Mo Mo Mo Si Si Mo Mo Si Mo Mo Si Si Mo Mo Si Mo Mo Mo Mo Si Si Mo Mo Si Mo Mo Si Si Mo Mo Si Mo Mo Mo Mo Si Si Mo Mo Si Mo Mo Si Si Mo Mo Si Mo Mo Mo Mo Si Si Mo Mo Si Mo Mo Si Si Mo Mo Si Mo Mo Mo Mo Si Si Mo Mo Si Mo Mo Si Si Mo Mo Si Mo Mo Mo Mo Si Si Mo Mo Si Mo Mo La La La La La La La La La La La La La La La La La La La La La La La La La La La La La La La La", "substrate_atoms": 96, "positions_from_the_learned_potential_A": [[-3.67, 6.82, 7.59], [-6.12, 6.81, 7.6], [-0.0, 11.57, 8.63], [0.0, 8.88, 8.63], [2.45, 10.22, 8.62], [2.44, 7.85, 9.61], [-4.89, 5.78, 9.61], [1.22, 10.22, 11.0], [-1.23, 10.22, 11.0], [0.0, 12.52, 10.99], [-0.0, 7.92, 10.99], [-4.89, 5.81, 12.35], [2.45, 7.81, 12.35], [2.45, 10.22, 13.26], [-0.0, 8.86, 13.39], [0.0, 11.58, 13.39], [-6.12, 6.81, 14.39], [-3.67, 6.81, 14.39], [-4.89, 4.76, 15.39], [2.44, 8.86, 15.39], [0.01, 10.22, 15.49], [-0.01, 7.82, 16.44], [0.02, 12.61, 16.44], [-1.2, 10.25, 17.78], [1.21, 10.19, 17.79], [-4.88, 5.63, 17.79], [2.48, 7.92, 17.77], [0.07, 12.62, 19.11], [-0.01, 7.8, 19.1], [-0.0, 10.2, 20.29], [2.48, 8.93, 20.07], [-4.89, 4.68, 20.15], [6.11, 6.82, 7.59], [3.66, 6.81, 7.6], [2.44, 4.76, 8.63], [-4.89, 8.88, 8.63], [-2.44, 10.22, 8.62], [-2.45, 7.85, 9.61], [4.89, 5.78, 9.61], [-3.67, 10.22, 11.0], [1.22, 3.41, 11.0], [2.45, 5.71, 10.99], [-4.9, 7.92, 10.99], [4.89, 5.81, 12.35], [-2.45, 7.81, 12.35], [-2.45, 10.22, 13.26], [-4.89, 8.86, 13.39], [2.45, 4.76, 13.39], [3.67, 6.81, 14.39], [6.12, 6.81, 14.39], [4.9, 4.76, 15.39], [-2.44, 8.87, 15.38], [2.45, 3.41, 15.49], [-4.89, 7.81, 16.43], [2.44, 5.8, 16.44], [1.23, 3.4, 17.76], [3.66, 3.43, 17.77], [4.9, 5.74, 17.75], [-2.43, 7.97, 17.74], [2.41, 5.81, 19.11], [-4.9, 7.81, 19.0], [2.45, 3.36, 20.21], [-2.42, 8.8, 20.05], [4.91, 4.7, 19.98], [1.22, 6.82, 7.59], [-1.23, 6.81, 7.6], [-2.45, 4.76, 8.63], [4.89, 8.88, 8.63], [0.0, 3.41, 8.62], [-0.0, 1.04, 9.61], [0.0, 5.78, 9.61], [-1.22, 3.41, 11.0], [3.66, 10.22, 11.0], [-2.44, 5.71, 10.99], [4.89, 7.92, 10.99], [0.0, 5.81, 12.35], [0.0, 1.0, 12.35], [0.0, 3.41, 13.26], [4.89, 8.86, 13.39], [-2.45, 4.76, 13.39], [-1.22, 6.81, 14.39], [1.22, 6.81, 14.39], [-0.0, 4.76, 15.38], [0.01, 2.05, 15.38], [-2.46, 3.41, 15.48], [4.89, 7.83, 16.42], [-2.45, 5.8, 16.44], [3.68, 10.18, 17.76], [-1.24, 3.4, 17.73], [-0.02, 5.67, 17.76], [-0.05, 1.12, 17.75], [-2.47, 5.85, 19.09], [4.89, 7.78, 19.26], [-2.37, 3.48, 20.07], [-0.04, 2.05, 20.04], [0.07, 4.75, 20.04], [1.38, 4.51, 30.81], [1.39, 6.7, 28.06], [-2.31, 4.56, 25.24], [-2.26, 5.93, 22.06], [-4.13, 7.92, 30.81], [3.22, 3.29, 28.06], [-0.2, 1.11, 25.19], [0.35, 3.39, 22.76], [-2.29, 4.51, 30.81], [-2.28, 6.7, 28.06], [1.52, 10.78, 23.4], [-5.02, 7.42, 21.8], [-0.46, 1.11, 30.81], [-0.45, 3.29, 28.06], [3.26, 7.95, 25.29], [4.4, 8.89, 22.58], [1.38, 11.33, 30.81], [-5.95, 6.7, 28.06], [-1.92, 11.75, 25.25], [-0.54, 12.89, 21.98], [3.21, 7.92, 30.81], [3.22, 10.1, 28.06], [-0.5, 7.9, 25.23], [0.44, 7.59, 22.06], [-2.29, 11.33, 30.81], [5.06, 6.7, 28.06], [1.65, 4.7, 25.35], [3.09, 5.92, 22.01], [-0.46, 7.92, 30.81], [-0.45, 10.1, 28.06], [-4.18, 7.9, 25.25], [-2.63, 9.88, 22.67]], "relaxed_positions_A": [[-3.67, 6.82, 7.59], [-6.12, 6.81, 7.6], [-0.0, 11.57, 8.63], [0.0, 8.88, 8.63], [2.45, 10.22, 8.62], [2.44, 7.85, 9.61], [-4.89, 5.78, 9.61], [1.22, 10.22, 11.0], [-1.23, 10.22, 11.0], [0.0, 12.52, 10.99], [-0.0, 7.92, 10.99], [-4.89, 5.81, 12.35], [2.45, 7.81, 12.35], [2.45, 10.22, 13.26], [0.0, 8.86, 13.39], [0.0, 11.58, 13.39], [-6.12, 6.81, 14.39], [-3.67, 6.81, 14.39], [-4.89, 4.78, 15.41], [2.44, 8.86, 15.38], [0.01, 10.21, 15.5], [-0.0, 7.8, 16.46], [0.02, 12.63, 16.46], [-1.2, 10.24, 17.77], [1.2, 10.2, 17.8], [-4.89, 5.63, 17.83], [2.46, 7.96, 17.77], [0.05, 12.67, 19.1], [0.0, 7.76, 19.18], [-0.06, 10.25, 20.16], [2.46, 8.93, 20.09], [-4.91, 4.61, 20.18], [6.11, 6.82, 7.59], [3.66, 6.81, 7.6], [2.44, 4.76, 8.63], [-4.89, 8.88, 8.63], [-2.44, 10.22, 8.62], [-2.45, 7.85, 9.61], [4.89, 5.78, 9.61], [-3.67, 10.22, 11.0], [1.22, 3.41, 11.0], [2.45, 5.71, 10.99], [-4.9, 7.92, 10.99], [4.89, 5.81, 12.35], [-2.45, 7.81, 12.35], [-2.45, 10.22, 13.26], [-4.89, 8.86, 13.39], [2.45, 4.76, 13.39], [3.67, 6.81, 14.39], [6.12, 6.81, 14.39], [4.9, 4.76, 15.37], [-2.45, 8.86, 15.4], [2.45, 3.41, 15.51], [-4.89, 7.8, 16.45], [2.44, 5.82, 16.44], [1.24, 3.41, 17.8], [3.65, 3.43, 17.8], [4.91, 5.7, 17.72], [-2.41, 7.99, 17.78], [2.42, 5.82, 19.03], [-4.89, 7.83, 19.01], [2.46, 3.39, 20.23], [-2.44, 8.91, 20.08], [4.88, 4.82, 20.0], [1.22, 6.82, 7.59], [-1.23, 6.81, 7.6], [-2.45, 4.76, 8.63], [4.89, 8.88, 8.63], [0.0, 3.41, 8.62], [-0.0, 1.04, 9.61], [0.0, 5.78, 9.61], [-1.22, 3.41, 11.0], [3.66, 10.22, 11.0], [-2.44, 5.71, 10.99], [4.89, 7.92, 10.99], [0.0, 5.81, 12.35], [0.0, 1.0, 12.35], [0.0, 3.41, 13.26], [4.89, 8.86, 13.39], [-2.45, 4.76, 13.39], [-1.22, 6.81, 14.39], [1.22, 6.81, 14.39], [-0.01, 4.76, 15.38], [0.01, 2.05, 15.38], [-2.47, 3.4, 15.49], [4.89, 7.81, 16.45], [-2.46, 5.82, 16.46], [3.68, 10.2, 17.78], [-1.25, 3.41, 17.74], [-0.04, 5.67, 17.74], [-0.05, 1.15, 17.75], [-2.48, 5.86, 19.08], [4.89, 7.74, 19.24], [-2.4, 3.47, 20.08], [-0.05, 2.09, 20.04], [0.03, 4.76, 20.03], [0.21, 3.23, 31.09], [0.22, 5.42, 28.34], [-1.78, 4.25, 25.47], [-2.22, 5.94, 22.0], [-5.29, 6.64, 31.09], [2.06, 2.01, 28.34], [0.32, 0.78, 25.41], [0.51, 3.52, 22.86], [-3.46, 3.23, 31.09], [-3.45, 5.42, 28.34], [2.12, 10.92, 24.0], [-5.08, 7.5, 21.83], [-1.62, -0.17, 31.09], [-1.61, 2.01, 28.34], [3.78, 7.61, 25.46], [4.69, 8.58, 22.45], [0.21, 10.04, 31.09], [-7.11, 5.42, 28.34], [-1.43, 11.13, 25.5], [-0.5, 12.69, 22.08], [2.05, 6.64, 31.09], [2.06, 8.82, 28.34], [0.13, 7.46, 25.39], [0.38, 8.14, 22.29], [-3.46, 10.04, 31.09], [3.89, 5.42, 28.34], [2.18, 4.31, 25.48], [2.64, 6.01, 21.89], [-1.62, 6.64, 31.09], [-1.61, 8.82, 28.34], [-3.45, 7.76, 25.36], [-2.74, 9.85, 22.73]], "largest_force_eV_per_A": 0.078}, "notes_on_the_results": {"warnings": ["The joined cell has rearranged, moving an atom of La in La by 2.7 Å, and another search could end elsewhere.", "Alone, the slab of La has rearranged, moving an atom of La by 1.9 Å. Its bare levels are that slab's, and the work is measured against it."]}, "run_times": ["structure search with the learned potential PET-MAD and D3 (128 atoms): 432 s on 16 vCPUs (AMD EPYC).", "r²SCAN+rVV10 relaxation of a slab in our DFT code, 7 runs (96 to 128 atoms): 108 to 2,469 s each on 16 vCPUs (AMD EPYC, Intel Xeon).", "r²SCAN+rVV10 single point of a slab in our DFT code, 6 runs (96 to 128 atoms): 127 to 475 s each on 16 vCPUs (AMD EPYC, Intel Xeon).", "r²SCAN+rVV10 relaxation of a slab in our DFT code (32 atoms): 178 s on 16 vCPUs (AMD EPYC).", "r²SCAN+rVV10 single point of a slab in our DFT code (32 atoms): 184 s on 16 vCPUs (Intel Xeon)."]}